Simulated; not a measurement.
{"formula": "V(OH)3", "space_group": "P-1", "property": "electric field gradients and quadrupole couplings", "method": {"name": "r²SCAN+U (U = 1 eV on V)", "program": "dft", "known_error": "In our tests on 74 crystals, none a known magnet or with a U, 83 quadrupole couplings lay typically 10% from the measured ones, but small ones can be far off, and in four salts with nearly degenerate d orbitals Fe's Mössbauer splittings were mostly 1.6 to 3 times too large."}, "notes": ["The gradients are for atoms at rest. Vzz is the tensor's principal value of largest size. A coupling is the size of eQVzz/h, for the isotope's tabulated quadrupole moment Q (Stone, IAEA, INDC(NDS)-0833, 2021). A site's number counts its element's sites in the structure's order.", "The gradients are those of the magnetic state, whose order, uneven filling of the orbitals or slight distortion can give a site a gradient or an asymmetry that the structure's symmetry forbids. Where it makes a site's atoms differ, the largest is given. An NQR line leaves out the hyperfine field of that order, which would split it.", "Our tests had no ²H. Where water or a CH₃, NH₃ or NH₄ group turns, a measured coupling is an average, and can be far smaller.", "The remaining notes are on the crystal's structure and ground state.", "The crystal's structure is within 0.1 Å of space group R-3.", "In our tests on oxides, the gap in r²SCAN with a U missed measured ones by 0.5 eV on average, and was about as often too wide as too narrow.", "r²SCAN+U can choose the wrong magnetic order, or give one to a crystal that really has none.", "With a U, an order of the d orbitals can distort a crystal far more than it really does."], "caution": "Some of these results are doubtful; see the notes after them.", "structure": {"cell": {"a": 6.546, "b": 6.552, "c": 6.573, "alpha": 109.41, "beta": 109.3, "gamma": 109.49}, "sites": [["V", "1a", 0, 0, 0], ["V", "1e", 0.5, 0.5, 0], ["V", "1f", 0.5, 0, 0.5], ["V", "1g", 0, 0.5, 0.5], ["O", "2i", 0.0193, 0.3213, 0.1908], ["O", "2i", 0.1802, 0.9997, 0.3179], ["O", "2i", 0.1898, 0.3691, 0.6708], ["O", "2i", 0.3195, 0.8222, 0.6365], ["O", "2i", 0.3295, 0.1948, 0.0165], ["O", "2i", 0.3589, 0.6753, 0.1776], ["H", "2i", 0.0509, 0.8647, 0.3139], ["H", "2i", 0.1557, 0.4505, 0.1953], ["H", "2i", 0.193, 0.2432, 0.5402], ["H", "2i", 0.23, 0.6783, 0.0505], ["H", "2i", 0.32, 0.9526, 0.7667], ["H", "2i", 0.4594, 0.204, 0.1539]], "relaxed_in": "r²SCAN+U (U = 1 eV on V)", "starting_structure": "a guess, made by putting other elements into another crystal's structure, and relaxing or resizing it with learned potentials"}, "values": {"sites": {"V1": {"Vzz_1e21_V_per_m2": -9.05, "asymmetry": 0.44, "Vzz_axis": "at 86° to its shortest bond (to O)", "isotope": "51V", "quadrupole_coupling_size_MHz": 11.4, "highest_NQR_line_MHz": 2.39}, "V2": {"Vzz_1e21_V_per_m2": -8.45, "asymmetry": 0.24, "Vzz_axis": "towards a neighbouring O", "isotope": "51V", "quadrupole_coupling_size_MHz": 10.6, "highest_NQR_line_MHz": 2.26}, "V3": {"Vzz_1e21_V_per_m2": -7.96, "asymmetry": 0.81, "Vzz_axis": "at 78° to its shortest bond (to O)", "isotope": "51V", "quadrupole_coupling_size_MHz": 10.0, "highest_NQR_line_MHz": 1.99}, "V4": {"Vzz_1e21_V_per_m2": -8.9, "asymmetry": 0.54, "Vzz_axis": "at 86° to its shortest bond (to O)", "isotope": "51V", "quadrupole_coupling_size_MHz": 11.2, "highest_NQR_line_MHz": 2.33}, "O1": {"Vzz_1e21_V_per_m2": 7.87, "asymmetry": 0.63, "isotope": "17O", "quadrupole_coupling_size_MHz": 4.87, "highest_NQR_line_MHz": 1.37}, "O2": {"Vzz_1e21_V_per_m2": 9.22, "asymmetry": 0.65, "isotope": "17O", "quadrupole_coupling_size_MHz": 5.71, "highest_NQR_line_MHz": 1.6}, "O3": {"Vzz_1e21_V_per_m2": 8.08, "asymmetry": 0.55, "isotope": "17O", "quadrupole_coupling_size_MHz": 5.0, "highest_NQR_line_MHz": 1.43}, "O4": {"Vzz_1e21_V_per_m2": 8.61, "asymmetry": 0.53, "isotope": "17O", "quadrupole_coupling_size_MHz": 5.33, "highest_NQR_line_MHz": 1.52}, "O5": {"Vzz_1e21_V_per_m2": 8.46, "asymmetry": 0.58, "isotope": "17O", "quadrupole_coupling_size_MHz": 5.24, "highest_NQR_line_MHz": 1.49}, "O6": {"Vzz_1e21_V_per_m2": 9.36, "asymmetry": 0.57, "isotope": "17O", "quadrupole_coupling_size_MHz": 5.8, "highest_NQR_line_MHz": 1.65}, "H1": {"Vzz_1e21_V_per_m2": 3.32, "asymmetry": 0.05, "isotope": "2H", "quadrupole_coupling_size_MHz": 0.23, "highest_NQR_line_MHz": 0.175}, "H2": {"Vzz_1e21_V_per_m2": 3.12, "asymmetry": 0.06, "isotope": "2H", "quadrupole_coupling_size_MHz": 0.215, "highest_NQR_line_MHz": 0.165}, "H3": {"Vzz_1e21_V_per_m2": 3.22, "asymmetry": 0.06, "isotope": "2H", "quadrupole_coupling_size_MHz": 0.223, "highest_NQR_line_MHz": 0.17}, "H4": {"Vzz_1e21_V_per_m2": 3.39, "asymmetry": 0.04, "isotope": "2H", "quadrupole_coupling_size_MHz": 0.234, "highest_NQR_line_MHz": 0.178}, "H5": {"Vzz_1e21_V_per_m2": 3.24, "asymmetry": 0.04, "isotope": "2H", "quadrupole_coupling_size_MHz": 0.224, "highest_NQR_line_MHz": 0.171}, "H6": {"Vzz_1e21_V_per_m2": 3.34, "asymmetry": 0.06, "isotope": "2H", "quadrupole_coupling_size_MHz": 0.231, "highest_NQR_line_MHz": 0.177}}}, "ground_state": {"method": "r²SCAN+U", "program": "dft", "energy_above_hull_meV_per_atom": 0, "magnetic_order": "ferromagnetic"}, "notes_on_the_results": {"notes": ["By Löwdin's projections, V1's d orbitals hold 3.20 electrons, and dxy + dx²−y² − (dxz + dyz)/2 − dz² is −0.67, with z along the axis of Vzz; V2's d orbitals hold 3.20 electrons, and dxy + dx²−y² − (dxz + dyz)/2 − dz² is −0.67, with z along the axis of Vzz; V4's d orbitals hold 3.20 electrons, and dxy + dx²−y² − (dxz + dyz)/2 − dz² is −0.65, with z along the axis of Vzz. These counts move charge from anions to cations, so they compare only between sites with like neighbours, and to about 0.03 electron. A positive imbalance makes Vzz more positive, but uneven p orbitals, which aren't counted, often outweigh it.", "Where the asymmetry is near 1, Vzz's sign and axis say little.", "The remaining notes are on the crystal's structure and ground state.", "The crystal's relaxation began in space group R-3 with 28 atoms in the primitive cell, and didn't keep that symmetry.", "The electrons with a U may settle in several states, and this is the lowest that a search found in this cell."]}, "run_times": {"this_property": ["r²SCAN+U single point with electric field gradients (28 atoms, 288 k-points, spin-polarised): 88 s on 16 vCPUs (Intel Xeon).", "r²SCAN+U single point (28 atoms, 288 k-points, spin-polarised): 90 s on 16 vCPUs (Intel Xeon).", "Together these used 47 vCPU-minutes."]}}